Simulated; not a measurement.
{"formula": "La2Zr2O7", "space_group": "C2/m", "property": "point defect", "of": {"defect": "Mg on La's site"}, "method": {"name": "DD-RSH-CAM supercell at one k-point, with the atoms held where r²SCAN left them after a search in PBEsol, and corrected for its size", "program": "VASP 6.6.1, with our DFT code for the band gap and the permittivities, and pydefect 0.10.1 for the correction", "known_error": "Four deep acceptors' levels were 0.4 to 1.2 eV deeper than measured."}, "notes": ["Charges from +3 to −1 were calculated, in a supercell of 55 atoms whose images lie 9.9 Å apart. There, at one mean-value k-point, away from Γ, VASP relaxed 17 defect structures with PBEsol, and then, with r²SCAN, the best at each charge that the defect held. A relaxation stops, often at its first step in the second functional, once it is predicted to gain under 4 meV more in the first or 8 meV in the second, and that gain is counted. One that runs out of steps may have up to 50 meV left. The size correction (after Kumagai and Oba) uses a static permittivity of 10.1 to 15.3 by axis.", "VASP then ran DD-RSH-CAM on six of the defect's structures and on the perfect cell, with the atoms held. Those are the states that were stable in r²SCAN or might become so, and the hybrid hasn't tested any other charge. The valence-band top is the perfect cell's highest level, moved by r²SCAN's step from its k-point to the true top, and the gap of 7.2 eV is DD-RSH-CAM's by our DFT code. DD-RSH-CAM's share of exact exchange falls from 100% at short range to 28% at long range, which is the inverse of the crystal's electronic permittivity, and is half way between at 0.4 Å. Where a band edge is made of d levels whose shell isn't full, DD-RSH-CAM's gap can be far too wide: by 1 to 3 eV in the monoxides from MnO to NiO (Liu et al., 2020, J. Phys.: Condens. Matter 32, 015502). In our tests it is 0.7 eV too wide in TiO₂, whose shell is empty, and in LiCoO₂, whose cobalt has no moment, it is 6.5 eV where HSE06 gives 4.2.", "Each charge's spin was chosen at a k-point that splits degenerate levels, and in PBEsol unless another came close there, so a higher one may be the true one. This Mg has no valence electron left to give once the defect's charge is −1, so at +1 the further holes are on the host's atoms. Only the nearest neighbours are listed, so longer bonds may be left out.", "The remaining notes are on the crystal's structure and ground state.", "The gap in r²SCAN is typically 20 to 30% too narrow, by our tests."], "caution": "Some of these results are doubtful; see the notes after them.", "values": {"host_band_gap_eV": 7.2, "stable_charges": null, "transition_levels": [{"charges": "+2/+1", "above_valence_band_eV": null, "below_conduction_band_eV": null}, {"charges": "+1/0", "above_valence_band_eV": null, "below_conduction_band_eV": null}, {"charges": "0/-1", "above_valence_band_eV": 2.34, "below_conduction_band_eV": 4.86}]}, "structure": {"cell": {"a": 7.189, "b": 10.04, "c": 5.651, "beta": 100.51}, "sites": [["La", "4g", 0, 0.3072, 0], ["Zr", "4i", 0.2531, 0, 0.4023], ["O", "2c", 0, 0, 0.5], ["O", "4i", 0.4412, 0, 0.7195], ["O", "8j", 0.2327, 0.1642, 0.2057]], "relaxed_in": "r²SCAN", "starting_structure": "a calculated one from the Alexandria database"}, "ground_state": {"method": "r²SCAN", "program": "our DFT code", "energy_above_hull_meV_per_atom": 156, "magnetic_order": "none"}, "notes_on_the_results": {"notes": ["The study in r²SCAN has these doubts. At a charge of +3 the last hole lies on the host, is repelled by the defect, and is bound by less than the valence-band top moves from r²SCAN to HSE06, so that charge isn't counted. The closed shell at a charge of +1 came out unstable beside a stable open one, from whose structure it wasn't started. So a lower form or spin of it may have been missed, and its energy and levels aren't settled. By this method a hole also traps itself in the perfect crystal, by 0.74 eV, so no more than the rest of its depth binds it to the defect. Whether a charge more positive than +2 is stable isn't known, since that turns on an energy that this method can't give. The hybrid ran only on its structures, so a level beside a charge of +1 isn't settled here either.", "A charge of +3 isn't counted, since in r²SCAN the last carrier at +3 lies on the host, and is repelled by the defect.", "As the Fermi level rises through the gap, the defect's charge seems to go from +3 to +2, then +1, then 0, then −1. (+3/+2) isn't settled, and came out 1.42 eV above the valence-band top and 5.78 eV below the conduction-band bottom. (+2/+1) isn't settled, and came out 2.03 eV above the valence-band top and 5.17 eV below the conduction-band bottom. (+1/0) isn't settled, and came out 2.13 eV above the valence-band top and 5.07 eV below the conduction-band bottom. (0/−1) lies 2.34 eV above the valence-band top and 4.86 eV below the conduction-band bottom.", "Counting from the valence-band top, the study from r²SCAN's energies, in HSE06's gap of 5.6 eV, has (+3/+2) at 0.20 eV; (+2/0) unsettled at 0.67 eV; (0/−1) at 1.25 eV. That puts (+3/+2) 5.44 eV and (0/−1) 4.38 eV below HSE06's conduction-band bottom. That study's energy at a charge of 0 isn't plain r²SCAN's, whose self-interaction tends to spread a carrier. The trapped hole's energy is taken from its orbital, as calculated in the same structure without that carrier. Not all of that study's levels are settled.", "At a charge of −1, it has 6 O at 2.11 to 2.61 Å, where La had 6 O at 2.35 to 2.49 Å. At a charge of 0, with one unpaired electron and 77% of the atoms' spin on one O, it has 5 O at 2.07 to 2.25 Å, where La had 6 O at 2.35 to 2.49 Å (of which 1 O is now 2.78 Å away). At a charge of +1, it has 5 O at 1.99 to 2.59 Å, where La had 6 O at 2.35 to 2.49 Å (of which 1 O is now 2.72 Å away), and lies 0.6 Å off the site, and one O atom has moved 1.5 Å towards the defect's site, and two O have formed a bond of 1.50 Å. At a charge of +2, with one unpaired electron and 95% of the atoms' spin on two O, it has 5 O at 1.96 to 2.25 Å, where La had 6 O at 2.35 to 2.49 Å (of which 1 O is now 2.89 Å away), and lies 0.8 Å off the site, and one O atom has moved 1.6 Å towards the defect's site, and two O have formed a bond of 1.37 Å. At a charge of +3, with two unpaired electrons and 85% of the atoms' spin on three O, it has 5 O at 1.99 to 2.23 Å, where La had 6 O at 2.35 to 2.49 Å (of which 1 O is now 2.86 Å away), and lies 0.7 Å off the site, and one O atom has moved 1.7 Å off its site, and two O have formed a bond of 1.32 Å.", "At a charge of +2, DD-RSH-CAM leaves a force of 3.5 eV/Å, net of any in the perfect cell, on an atom, so that state might gain up to some tenths of an eV by relaxing. With self-interaction taken out, the study in r²SCAN traps a hole 1.25 eV from the valence-band top, at a charge of 0. Methods can differ by half an eV or more on such a carrier, even on one structure.", "Much of the conduction-band bottom lies on La, whose 4f levels r²SCAN misplaces, so the defect's levels are less sure than usual.", "The remaining notes are on the crystal's structure and ground state.", "The crystal lies 156 meV per atom above another structure of this formula, a measured one (COD 2002248) in space group Fd-3m."]}, "run_times": {"this_property": ["Our DFT code, r²SCAN DFPT permittivity and Born charges with their ground state (11 atoms, 48 k-points, further k-points of its own for the field's response): 9 s on 16 vCPUs (AMD EPYC).", "Our DFT code, RPA@r²SCAN dielectric matrix at one q-point with its ground state (11 atoms, 3 k-points, 836 empty bands, 150 eV screening cutoff): 11 s on 16 vCPUs (AMD EPYC).", "Our DFT code, DD-RSH-CAM single point (11 atoms, 30 k-points): 37 s on 16 vCPUs (Intel Xeon).", "Our DFT code, DD-RSH-CAM's screened stand-in single point with band energies (11 atoms, 30 k-points, bands at 3 k-points): 62 s on 16 vCPUs (AMD EPYC).", "Our DFT code, r²SCAN single point (11 atoms, 48 k-points): 8 s on 4 vCPUs (AMD EPYC).", "Our DFT code, HSE06 single point with band energies (11 atoms, 30 k-points, bands at 3 k-points): 62 s on 16 vCPUs (AMD EPYC).", "Our DFT code, r²SCAN single point with band energies (11 atoms, 80 k-points, bands at 4 k-points): 9 s on 4 vCPUs (AMD EPYC).", "Our DFT code, r²SCAN DFPT Γ-point phonons, permittivity and Born charges with their ground state (11 atoms, 48 k-points, further k-points of its own for the field's response): 24 s on 16 vCPUs (AMD EPYC).", "pydefect, finite-size charge corrections, 30 runs: 1 to 4 s each on 4 vCPUs (AMD EPYC), summing to 70 s.", "Its runs, timed or not, include those on the perfect crystal, and the semilocal search for the defect's structures."]}}